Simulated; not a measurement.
{"formula": "C14H16N2O4", "space_group": "Pc", "property": "band gap", "method": {"name": "HSE06, without phonons or spin–orbit coupling, but for the values that name the coupling", "program": "dft", "known_error": "In our tests on crystals of molecules or rare-gas atoms, HSE06's gap was 2 to 4.6 eV narrower than our G₀W₀'s and 3.8 narrower than one measured band gap, though 0.3 above one edge of absorption."}, "notes": ["Coordinates of k are in the reciprocal axes of the conventional cell."], "caution": "The crystal's structure or ground state is in some doubt; see the notes after the results.", "values": {"band_gap_eV": 4.29, "gap_type": "indirect", "valence_top_at": "Γ", "conduction_bottom_at": "zone-boundary point k = (0.5, 0, 0)", "least_direct_gap_eV": 4.61, "least_direct_gap_at": "zone-boundary point k = (0.5, 0, 0)", "band_gap_with_spin_orbit_eV": 4.29}, "structure": {"cell": {"a": 3.651, "b": 8.222, "c": 21.582, "beta": 97.15}, "sites": [["C", "2a", 0, -0.008, 0], ["C", "2a", 0.0396, 0.1587, 0.9901], ["C", "2a", 0.0773, 0.3643, 0.146], ["C", "2a", 0.0453, 0.1149, 0.4519], ["C", "2a", 0.1085, 0.244, 0.1021], ["C", "2a", 0.1242, 0.2097, 0.9317], ["C", "2a", 0.165, 0.094, 0.8866], ["C", "2a", 0.4355, 0.405, 0.3418], ["C", "2a", 0.5825, 0.4745, 0.7991], ["C", "2a", 0.7443, 0.0215, 0.2289], ["C", "2a", 0.7476, 0.1165, 0.6836], ["C", "2a", 0.8269, 0.4555, 0.5711], ["C", "2a", 0.8538, 0.4332, 0.0238], ["C", "2a", 0.9987, 0.2791, 0.0392], ["H", "2a", 0.0199, 0.2454, 0.4573], ["H", "2a", 0.1698, 0.3371, 0.9222], ["H", "2a", 0.1659, 0.3425, 0.1953], ["H", "2a", 0.2327, 0.1297, 0.8409], ["H", "2a", 0.2273, 0.1264, 0.1158], ["H", "2a", 0.226, 0.1902, 0.3473], ["H", "2a", 0.3533, 0.4044, 0.7749], ["H", "2a", 0.5809, 0.1228, 0.2086], ["H", "2a", 0.636, 0.0197, 0.7711], ["H", "2a", 0.721, 0.4649, 0.2637], ["H", "2a", 0.7686, 0.3897, 0.8258], ["H", "2a", 0.7106, 0.335, 0.5619], ["H", "2a", 0.7557, 0.4657, 0.976], ["H", "2a", 1.0248, 0.0636, 0.2433], ["H", "2a", 0.9309, 0.3384, 0.6767], ["H", "2a", 0.9311, 0.0535, 0.5442], ["O", "2a", 0.3166, 0.2689, 0.314], ["O", "2a", 0.4172, 0.4316, 0.3972], ["O", "2a", 0.5943, 0.1123, 0.63], ["O", "2a", 0.9366, 0.2426, 0.7083], ["N", "2a", 0.1261, 0.0653, 0.3961], ["N", "2a", 0.9397, 0.488, 0.6312]], "relaxed_in": "r²SCAN+rVV10", "starting_structure": "a measured one from the Crystallography Open Database"}, "ground_state": {"method": "r²SCAN+rVV10", "program": "dft", "energy_above_hull_meV_per_atom": 164, "band_gap_eV": 3.27, "magnetic_order": "none"}, "notes_on_the_results": {"notes": ["Spin–orbit coupling doesn't change the gap in r²SCAN on this structure, and so is taken not to change HSE06's.", "The remaining notes are on the crystal's structure and ground state.", "The crystal's relaxation moved far from the starting structure.", "Its volume ends 10% smaller and its cell's a ends 6% shorter than in the measured structure from which it began. The calculation leaves out thermal and zero-point expansion."]}, "run_times": {"this_property": ["HSE06 single point with band energies (72 atoms, 15 k-points, bands at 7 k-points): 1.8 min on 16 vCPUs (Intel Xeon).", "r²SCAN single point, 2 runs (72 atoms): 19 s (20 k-points) and 52 s (60 k-points) on 16 vCPUs (Intel Xeon).", "r²SCAN single point with band energies, 3 runs (72 atoms, 20 k-points): from 32 s (bands at 17 k-points) to 51 s (bands at 52 k-points) on 16 vCPUs (Intel Xeon), summing to 2.0 min.", "r²SCAN+SOC single point with band energies (72 atoms, 20 k-points, with a search for the band edges over many further k-points): 5.0 min on 16 vCPUs (Intel Xeon).", "Together these used 2.7 vCPU-hours.", "Of these, the runs added for a study of the band edges with spin–orbit coupling (methods run: r²SCAN, r²SCAN+SOC) used 2.2 vCPU-hours.", "A calculation may also rest on runs that weren't added for it."]}}